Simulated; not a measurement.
{"formula": "Ba3In2", "space_group": "I4/mmm", "property": "plasma frequency and Fermi velocity", "method": {"name": "r²SCAN", "program": "The DFT code and BoltzTraP2 26.3.1", "known_error": "In our tests on 28 metals, its plasma frequencies missed the measured ones by 13% in the median and were mostly too high, most of all in the magnets Fe and FeSn, at 1.7 and 2.6 times the measured."}, "notes": ["BoltzTraP2 interpolated the bands from 654 irreducible k-points. The sums over the Fermi surface are at 300 K, without spin–orbit coupling, averaged over magnetic domains. The plasma frequency is Drude's, unscreened. All electrons are taken to have one mean free path λ, which isn't calculated. Correlations that make electrons heavier are left out.", "These are the figures of the magnetic order that is given, and can change much with that order."], "caution": "The crystal's structure or ground state is in some doubt; see the notes after the results.", "values": {"plasma_frequency_eV": 1.92, "rms_fermi_velocity_1e5_m_per_s": 4.0, "resistivity_times_mean_free_path_1e-16_ohm_m2": 58.3, "lowest_plasma_frequency_eV": 1.35, "highest_plasma_frequency_eV": 2.15, "resistivity_times_mean_free_path_along_best_axis_1e-16_ohm_m2": 46.7, "resistivity_times_mean_free_path_along_worst_axis_1e-16_ohm_m2": 116}, "structure": {"cell": {"a": 4.295, "c": 24.356}, "sites": [["Ba", "2a", 0, 0, 0], ["Ba", "4e", 0, 0, 0.1697], ["In", "4e", 0, 0, 0.4126]], "relaxed_in": "r²SCAN", "starting_structure": "a calculated one from the Alexandria database"}, "ground_state": {"method": "r²SCAN", "program": "dft", "energy_above_hull_meV_per_atom": 36, "magnetic_order": "antiferromagnetic"}, "notes_on_the_results": {"notes": ["The plasma frequency is 2.15 eV in the ab plane and 1.35 along c, with a root mean square of 1.92. On their own k-mesh, these sums have 0.40 states per eV and atom at the Fermi level.", "The resistivity times λ is 46.7 × 10⁻¹⁶ Ω m² in the ab plane and 116 along c, with a harmonic mean of 58.3.", "The remaining notes are on the crystal's structure and ground state.", "Another structure of this formula, one built by analogy with a form of Ba₃Sn₂, in space group P4_32_12, lies 33 meV per atom below the crystal.", "Only some starts reach its moments, and DFT often gives such a metal moments that the real one lacks, so this one's may not be real."]}, "run_times": {"this_property": ["r²SCAN single point with band energies, 7 runs (10 atoms, 256 k-points, spin-polarised): from 82 s (bands at 216 k-points) to 5.7 min (bands at 320 k-points) on 16 vCPUs, summing to 22 min.", "BoltzTraP2, band interpolation and Boltzmann transport, 4 runs (10 atoms, 16 bands): from 6 s (43 irreducible k-points) to 11 s (654 irreducible k-points) on 4 vCPUs (AMD EPYC), summing to 30 s.", "Together these used 5.9 vCPU-hours."]}}